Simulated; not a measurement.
{"formula": "Zr7In3", "space_group": "C2/m", "property": "Bader charges", "method": {"name": "r²SCAN, with Bader's analysis of the density", "program": "our DFT code", "known_error": "In our tests on over 100 crystals, our DFT code's and VASP's mean charges of an element differed by 0.01 e in the median, and by about 0.3 e at most, in perchlorates, where our DFT code's match a calculation with all the electrons."}, "notes": ["Sites are numbered by element in the order of the structure's list, and are given only where an element's atoms differ by 0.05 e or more.", "A Bader charge is not an oxidation state: in a salt it's usually smaller, and in an alloy it also counts how the atoms share the space.", "Our own script averages the atoms' charges, and gives any maximum of the density on a bond between two like atoms of a non-metal or metalloid to those atoms.", "Electrons between the atoms, as in an electride, count as an atom's unless the density has a maximum there."], "values": {"mean_charges_e": {"Zr": 0.55, "In": -1.28}, "charges_of_unlike_sites_e": {"Zr1": 0.53, "Zr2": 0.62, "Zr3": 0.58, "Zr4": 0.45, "In1": -1.43, "In2": -1.2}, "mean_basin_volumes_Å3": {"Zr": 20.1, "In": 27.7}}, "structure": {"cell": {"a": 16.196, "b": 4.475, "c": 6.328, "beta": 102.89}, "sites": [["Zr", "2a", 0, 0, 0], ["Zr", "4i", 0.2025, 0, 0.6012], ["Zr", "4i", 0.3952, 0, 0.2001], ["Zr", "4i", 0.4075, 0, 0.6979], ["In", "2c", 0, 0, 0.5], ["In", "4i", 0.1959, 0, 0.1077]], "relaxed_in": "r²SCAN", "starting_structure": "a calculated one from the Alexandria database"}, "ground_state": {"method": "r²SCAN", "program": "our DFT code", "energy_above_hull_meV_per_atom": 42, "magnetic_order": "none"}, "run_times": {"this_property": ["Our DFT code, r²SCAN single point with Bader charges (10 atoms, 392 k-points): 18 s on 16 vCPUs (AMD EPYC)."]}}